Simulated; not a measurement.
{"formula": "Ba3WO6", "space_group": "Fm-3m", "property": "core-level shift in X-ray photoemission", "of": {"line": "W 4f", "reference": "tungsten, in space group 229"}, "method": {"name": "r²SCAN without spin–orbit coupling, with a core electron taken out of one atom in a supercell of 40 atoms, and the valence electrons relaxed (ΔSCF). Our own script subtracts the reference crystal's result", "program": "VASP 6.6.1, with our DFT code and pydefect 0.10.1 for a charged supercell's images", "known_error": "In our tests on 16 lines of oxides with a gap, 11 shifts were 0.4 to 1.5 eV above the measured ones, by 1.1 on average, and the others, which were Ti's and those of the narrow-gap Bi₂O₂Se, were up to 0.8 below them."}, "notes": ["The hole leaves the supercell charged. The screening part includes a correction of +0.55 eV for its periodic images, with the electrons' permittivity of 4.2 that our DFT code gives in r²SCAN.", "Counted from the valence band's top, as the known error's measurements of such crystals are too, a shift tells as much of that top as of the atom's charge. Counted from the Fermi level, as most spectra are, the line would lie higher by up to that top's real distance from the conduction band. The top is r²SCAN's, whose error differs between kinds of state, so a small shift between two crystals with unlike tops may be the functional's.", "A positive shift is a higher binding energy than the reference's. The initial-state part is from the level's depth in the ground state, and the screening part is positive where the hole is screened less well than in the reference. Satellites, vibrations and surfaces are left out.", "The level's depth is from the crystal's own cell, and the screening part from two runs of the supercell with the same settings, with the hole and without. There the hole's atom is a species of its own, and the others may have softer PAW files.", "The reference was calculated at its measured structure.", "The remaining notes are on the crystal's structure and ground state.", "A real form can lie above another if it is made at high pressure or temperature. DFT can also misrank two forms, as r²SCAN puts rutile above anatase, and hcp Co above bcc.", "In a wide-gap oxide of Ti, V, Nb, Ta, Mo or W, the gap in r²SCAN is typically 0 to 15% below the measured edge of absorption, by our tests."], "structure": {"cell": {"a": 8.853}, "sites": [["Ba", "4a", 0, 0, 0], ["Ba", "8c", 0.25, 0.25, 0.25], ["W", "4b", 0.5, 0.5, 0.5], ["O", "24e", 0.2831, 0, 0]], "relaxed_in": "r²SCAN", "starting_structure": "a calculated one from the Materials Project"}, "values": {"binding_energy_from_the_valence_band_top_eV": 32.91, "binding_energy_shift_eV": 1.51, "initial_state_part_eV": -0.09, "screening_part_eV": 1.6, "counted_from": "the valence band's top", "reference_counted_from": "the Fermi level"}, "ground_state": {"method": "r²SCAN", "program": "our DFT code", "energy_above_hull_meV_per_atom": 106, "magnetic_order": "none"}, "notes_on_the_results": {"notes": ["The remaining notes are on the crystal's structure and ground state.", "The crystal lies 106 meV per atom above another structure of this formula, one built by analogy with a form of Sr₃WO₆, in space group P1."]}, "run_times": {"this_property": ["Our DFT code, r²SCAN DFPT permittivity and Born charges with their ground state (10 atoms, 4×4×4 k-mesh, 4×4×4 k-mesh for the field's response in a reduced basis): 1.9 min on 4 vCPUs (Intel Xeon).", "pydefect, image-charge correction: 2 s on 4 vCPUs (AMD EPYC).", "Its runs, timed or not, include those on its reference."]}}